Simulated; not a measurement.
{"formula": "SrZrTeO6", "space_group": "P-31c", "property": "elastic stiffness", "method": {"name": "r²SCAN, from the stresses under strains of about 1% with the atoms relaxed, at 0 K", "program": "dft", "known_error": "In our tests of r²SCAN on semiconductors and insulators without moments, the bulk modulus was typically 6% from the measured one (167 crystals), and the shear modulus 4%, mostly too high (57)."}, "notes": ["The constants are the independent ones, in Voigt's notation, with x along a and y in the plane of a and b.", "The first three moduli are a polycrystal's, as Hill's means of Reuss's and Voigt's bounds, and they give the sound speeds and the Debye temperature. The hydrostatic bulk modulus is a single crystal's, in the limit of zero pressure. The minimum conductivity is Cahill's estimate of what vibrations alone would carry in the same solid fully disordered, at high temperature, and isn't the crystal's.", "An elastically stable crystal can still have unstable vibrations.", "The values leave out spin–orbit coupling.", "The remaining notes are on the crystal's structure and ground state.", "The gap in r²SCAN is typically 20 to 30% too narrow, by our tests."], "structure": {"cell": {"a": 5.418, "c": 10.512}, "sites": [["Sr", "2b", 0, 0, 0], ["Zr", "2c", "1/3", "2/3", 0.25], ["Te", "2d", "2/3", "1/3", 0.25], ["O", "12i", 0.0242, 0.3891, 0.6465]], "relaxed_in": "r²SCAN", "starting_structure": "a calculated one from the Alexandria database"}, "values": {"bulk_modulus_GPa": 95.3, "shear_modulus_GPa": 44.7, "young_modulus_GPa": 116, "poisson_ratio": 0.3, "elastically_stable": true, "elastic_constants_GPa": {"C11": 220, "C12": 113, "C13": 53.0, "C33": 93.2, "C44": 40.4, "C15": 14.0}, "density_g_per_cm3": 5.0, "hydrostatic_bulk_modulus_GPa": 82.7, "bulk_modulus_bounds_GPa": [82.7, 108], "shear_modulus_bounds_GPa": [41.4, 48.0], "universal_anisotropy_index": 1.1, "bulk_over_shear_modulus": 2.13, "young_moduli_along_x_y_z_GPa": [144, 144, 76.3], "linear_compressibilities_along_x_y_z_per_TPa": [1.58, 1.58, 8.93], "longitudinal_sound_speed_km_per_s": 5.56, "transverse_sound_speed_km_per_s": 2.99, "mean_sound_speed_km_per_s": 3.34, "debye_temperature_K": 404, "minimum_lattice_thermal_conductivity_W_per_m_K": 1.1}, "ground_state": {"method": "r²SCAN", "program": "dft", "energy_above_hull_meV_per_atom": 21, "magnetic_order": "none"}, "run_times": {"this_property": ["r²SCAN relaxation in a fixed cell for the elastic constants, 5 runs (18 atoms, 75 k-points): from 6 s (1 step) to 19 s (6 steps) on 16 vCPUs (AMD EPYC), summing to 74 s."]}}